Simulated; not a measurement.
{"formula": "V2O3(SeO3)2", "space_group": "P2_1/c", "property": "band gap", "method": {"name": "HSE06, without phonons or spin–orbit coupling, but for the values that name the coupling", "program": "dft", "known_error": "In our tests on 25 oxides of early transition metals to which it gave 2 to 4 eV, HSE06 missed the measured gap, mostly an edge of absorption, by 0.4 eV on average, and was usually too wide."}, "caution": "The crystal's structure or ground state is in some doubt; see the notes after the results.", "structure": {"cell": {"a": 7.046, "b": 7.008, "c": 13.91, "beta": 101.2}, "sites": [["V", "4e", 0.0385, 0.1688, 0.4253], ["V", "4e", 0.388, 0.1286, 0.6313], ["Se", "4e", 0.0435, 0.72, 0.3581], ["Se", "4e", 0.4016, 0.6787, 0.6266], ["O", "4e", 0.0643, 0.537, 0.8412], ["O", "4e", 0.0918, 0.6967, 0.4829], ["O", "4e", 0.1708, 0.1707, 0.8932], ["O", "4e", 0.1864, 0.0618, 0.5305], ["O", "4e", 0.2023, 0.7355, 0.1656], ["O", "4e", 0.2025, 0.1924, 0.1654], ["O", "4e", 0.4672, 0.0974, 0.766], ["O", "4e", 0.4717, 0.7281, 0.4073], ["O", "4e", 0.4924, 0.1029, 0.3867]], "relaxed_in": "r²SCAN+rVV10", "starting_structure": "a calculated one from the Materials Project"}, "values": {"band_gap_eV": 3.3, "gap_type": "direct", "valence_top_at": "Γ", "conduction_bottom_at": "Γ", "least_direct_gap_eV": 3.3, "band_gap_with_spin_orbit_eV": 3.3}, "ground_state": {"method": "r²SCAN+rVV10", "program": "dft", "energy_above_hull_meV_per_atom": 0, "band_gap_eV": 2.23, "magnetic_order": "none"}, "notes_on_the_results": {"notes": ["Spin–orbit coupling doesn't change the gap in r²SCAN on this structure, and so is taken not to change HSE06's.", "The remaining notes are on the crystal's structure and ground state.", "Learned potentials relaxed some other structures of this formula and put them higher, and DFT didn't calculate them, so one may still be lower."]}, "run_times": {"this_property": ["HSE06 single point with band energies (52 atoms, 18 k-points, bands at 6 k-points): 57 s on 32 vCPUs (AMD EPYC).", "r²SCAN single point, 2 runs (52 atoms): 10 s (18 k-points) and 24 s (72 k-points) on 16 vCPUs (AMD EPYC).", "r²SCAN single point with band energies, 2 runs (52 atoms, 18 k-points): 13 s (bands at 5 k-points) and 37 s (bands at 66 k-points) on 16 vCPUs (AMD EPYC).", "r²SCAN+SOC single point with band energies (52 atoms, 18 k-points, with a search for the band edges over many further k-points): 58 s on 16 vCPUs (AMD EPYC).", "Together these used 68 vCPU-minutes.", "Of these, the runs added for a study of the band edges with spin–orbit coupling (methods run: r²SCAN, r²SCAN+SOC) used 38 vCPU-minutes.", "A calculation may also rest on runs that weren't added for it."]}}